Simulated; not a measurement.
{"material": "amorphous C₇₂Si₂₀H₈ at 2.715 g/cm³", "nominal_atomic_percent": {"C": 72.0, "H": 8.0, "Si": 20.0}, "how_its_cells_were_made": "Learned potentials (NEPs) cooled 6 melts of about 106 atoms (starting temperature 4000 K) at 8.8 to 140 K/ps, at the stated density. Of several coolings of each, the amorphous one of lowest energy was annealed by the learned potential PET-MAD. The amorphous ones were 3 from NEP89. VASP, in r²SCAN+rVV10 without spin, then relaxed each glass's atoms at 0 K. Springs hindered gas molecules from forming while it was hot. The density is an input. So fast a quench leaves far more dangling bonds than a real film has, and the composition may really crystallise or unmix.", "cell": "Number 1 of 3. One cell's values scatter about the glass's.", "atoms_in_the_cell": {"C": 75, "H": 8, "Si": 21}, "structure": {"method": "A learned potential's quench, last relaxed in r²SCAN+rVV10 by our DFT code.", "cubic_cell_side_angstrom": 9.714, "positions_angstrom": {"C": [[5.18, 0.56, 4.36], [3.75, 6.01, 7.26], [0.36, 2.34, 9.71], [9.22, 3.98, 8.16], [4.34, 3.0, 0.66], [9.7, 1.62, 7.26], [3.29, 7.1, 4.64], [7.98, 7.92, 2.08], [2.06, 7.6, 3.94], [6.89, 8.46, 4.66], [5.23, 8.06, 7.68], [8.12, 0.7, 1.95], [0.86, 3.84, 5.9], [6.58, 3.26, 8.55], [5.02, 8.01, 1.39], [8.43, 8.29, 4.71], [7.95, 4.41, 6.05], [6.5, 0.1, 4.44], [1.26, 5.27, 5.5], [0.59, 1.48, 5.9], [3.62, 0.29, 0.95], [6.12, 0.55, 8.45], [3.5, 3.45, 6.03], [9.0, 7.18, 8.33], [7.87, 4.27, 4.5], [7.02, 5.6, 6.39], [8.06, 2.97, 8.5], [3.99, 7.42, 7.51], [7.3, 9.12, 1.82], [6.46, 6.14, 5.22], [4.05, 0.44, 6.86], [7.82, 8.08, 8.06], [4.99, 9.51, 7.81], [3.01, 0.78, 9.24], [9.47, 7.91, 2.17], [1.99, 3.45, 8.08], [7.71, 1.71, 0.9], [9.1, 9.5, 4.79], [4.57, 3.21, 7.13], [0.6, 2.94, 8.35], [2.83, 8.36, 7.8], [6.55, 7.51, 7.83], [5.12, 0.6, 1.29], [2.14, 3.55, 6.66], [5.89, 9.13, 1.5], [5.88, 7.5, 4.88], [3.58, 2.52, 4.78], [0.05, 0.19, 7.92], [3.49, 9.67, 8.12], [7.41, 0.74, 7.68], [7.27, 2.98, 6.28], [4.33, 4.81, 3.27], [8.58, 2.33, 0.06], [3.36, 2.54, 1.68], [4.48, 7.93, 4.59], [0.21, 7.03, 7.12], [6.76, 5.27, 4.06], [5.55, 4.36, 3.81], [8.12, 2.01, 7.29], [8.29, 9.44, 7.92], [4.91, 2.01, 4.43], [6.72, 6.04, 7.71], [4.15, 9.3, 4.28], [2.85, 1.28, 1.81], [4.21, 5.86, 2.21], [0.79, 0.06, 5.34], [0.35, 5.83, 6.49], [5.85, 3.01, 4.23], [9.34, 4.5, 6.73], [1.67, 0.96, 2.68], [7.26, 2.84, 4.67], [3.6, 8.41, 1.1], [5.97, 3.15, 7.18], [5.33, 6.8, 1.96], [0.71, 2.58, 5.13]], "H": [[3.71, 9.57, 6.04], [6.43, 9.53, 9.18], [5.19, 1.25, 2.16], [2.87, 1.71, 4.96], [9.57, 7.8, 9.03], [4.7, 5.47, 7.3], [0.85, 2.92, 0.78], [4.24, 1.46, 6.64]], "Si": [[0.77, 6.68, 1.08], [1.04, 0.57, 9.49], [3.11, 5.51, 5.57], [2.42, 7.62, 9.49], [2.74, 7.07, 2.23], [3.53, 2.61, 8.73], [0.96, 2.71, 3.34], [7.01, 6.39, 2.44], [5.95, 1.92, 0.13], [7.81, 4.62, 1.3], [9.09, 5.52, 9.3], [2.22, 9.49, 4.05], [3.07, 3.48, 3.23], [1.1, 8.65, 6.91], [0.21, 9.7, 1.8], [6.37, 4.97, 9.15], [2.71, 5.38, 8.72], [7.94, 1.13, 4.02], [0.14, 7.04, 3.84], [4.35, 4.86, 0.53], [9.21, 4.6, 3.18]]}}, "density": {"method": "It's an input.", "g_per_cm3": 2.72}, "pressure": {"method": "The static pressure at that density, in r²SCAN+rVV10 by our DFT code.", "known_error": "It was within 1.5 GPa of VASP's in 19 films. It depends on the quench, and isn't a prediction of a deposited film's stress.", "gpa": 0.4}, "thermal_conductivity": {"method": "Calculated by the harmonic theory of Allen and Feldman, in r²SCAN+rVV10 without spin, by our plane-wave PAW DFT code. That relaxed the cell's atoms again at its volume, to 0.003 eV/Å, and found its force constants by perturbation theory, at 500 eV and the k-point (¼, ¼, ¼). They were interpolated to 4×4×4 wavevectors. The long-ranged forces of the Born charges are left out in this cell, where the filled and empty levels at that k-point, which may be a defect's, lie within 0.5 eV, and the levels there are smeared by 0.05 eV. A mode's diffusivity sums its couplings to the others by the heat flux, and we gave that sum's delta function a Gaussian's standard deviation of 2.3 meV, which is four spacings of the lower half of the modes. The modes have Bose–Einstein statistics, and the structure is frozen at every temperature. Anharmonicity, the long free paths of sound waves, any electrons' heat and a film's interfaces are left out.", "known_error": "It failed its check, and can read far too low. For 17 films of silicon nitride, silicon and carbon at room temperature, it gave a median 0.7 of the measured value, and 0.4 to 1.0 for eight in ten. It told them apart no better than one constant does. Hydrogenated silicon came out at a third of the measured value, and a bulk diamond-like carbon at under a tenth. Three carbon films read 0.8 to 1.5 at room temperature, and 0.4 to 0.9 at 100 K.", "cautions": ["Some of these results are doubtful; see the notes after them."], "at_300_k_w_per_m_k": 1.22, "along_x_y_and_z_at_300_k_w_per_m_k": [1.4, 1.43, 0.822], "by_temperature_w_per_m_k": {"100 K": 0.426, "150 K": 0.702, "200 K": 0.923, "250 K": 1.09, "300 K": 1.22, "400 K": 1.39, "500 K": 1.49, "600 K": 1.55}, "notes_on_the_results": {"cautions": ["In this cell, halving or doubling the Gaussian changes the value at 100 K by 23%."]}}, "notes_on_the_results": {"remarks": ["3 of the 6 melts ended with crystallites or stacked layers, and are left out."]}, "run_times": ["r²SCAN+rVV10 relaxation, perturbation theory and Allen–Feldman sums in our DFT code (104 atoms): 302 s on 16 vCPUs (AMD EPYC)."]}